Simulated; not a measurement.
{"formula": "Nb6WIn", "space_group": "Pm-3", "property": "plasma frequency and Fermi velocity", "method": {"name": "r²SCAN", "program": "The DFT code and BoltzTraP2 26.3.1", "known_error": "In our tests on 28 metals, its plasma frequencies missed the measured ones by 13% in the median and were mostly too high, most of all in the magnets Fe and FeSn, at 1.7 and 2.6 times the measured."}, "notes": ["BoltzTraP2 interpolated the bands from 589 irreducible k-points. The sums over the Fermi surface are at 300 K, without spin–orbit coupling. The plasma frequency is Drude's, unscreened. All electrons are taken to have one mean free path λ, which isn't calculated. Correlations that make electrons heavier are left out."], "values": {"plasma_frequency_eV": 3.2, "rms_fermi_velocity_1e5_m_per_s": 3.36, "resistivity_times_mean_free_path_1e-16_ohm_m2": 17.3}, "structure": {"cell": {"a": 5.253}, "sites": [["Nb", "6f", 0.2404, 0, 0.5], ["W", "1a", 0, 0, 0], ["In", "1b", 0.5, 0.5, 0.5]], "relaxed_in": "r²SCAN", "starting_structure": "a calculated one from the Alexandria database"}, "ground_state": {"method": "r²SCAN", "program": "dft", "energy_above_hull_meV_per_atom": 5, "magnetic_order": "none"}, "notes_on_the_results": {"notes": ["On their own k-mesh, these sums have 0.63 states per eV and atom at the Fermi level."]}, "run_times": {"this_property": ["r²SCAN single point with band energies, 2 runs (8 atoms, 432 k-points): 12 s (bands at 38 k-points) and 15 s (bands at 90 k-points) on 4 vCPUs (AMD EPYC).", "r²SCAN single point with band energies, 5 runs (8 atoms, 432 k-points): from 8 s (bands at 226 k-points) to 14 s (bands at 320 k-points) on 16 vCPUs (AMD EPYC), summing to 60 s.", "BoltzTraP2, band interpolation and Boltzmann transport, 4 runs (8 atoms, 7 bands): from 4 s (38 irreducible k-points) to 10 s (589 irreducible k-points) on 4 vCPUs (AMD EPYC), summing to 25 s.", "Together these used 19 vCPU-minutes."]}}